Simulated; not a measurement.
{"step": "Co(tmeda)Cl2* + H* → Co(tmeda)Cl* + HCl*", "covered_by": "H*, 16 in the cell, or 10.2 a nm²", "abbreviations": {"tmeda": "tetramethylethylenediamine, C6H16N2"}, "face": "CoSi(100)", "about": "Part of a network of reactions for the thermal atomic layer deposition of CoSi on itself. The slab was cut from the crystal at rev-vdW-DF2's lattice (a = 4.419 Å), and is 7.5 Å thick, with its lowest 50% of atoms held and Co and Si outermost. In rev-vdW-DF2 it had the lowest surface energy, by only 1 to 3%, of 29 endings of 6 low-index faces that aren't polar, each in its smallest cell, at chemical potentials midway between those of the film's equilibria with its two neighbouring solids. In rev-vdW-DF2's tests of this slab with Cl, CO and an adatom, a finer k-mesh than the energies' moved an energy of adsorption by up to 0.008 eV (0.5%), a wider cell (where the site was the same) by 0.005 eV (0.3%), and more held layers by 0.01 eV (0.7%), where the percentages are of those energies' mean size. The clean slab has no moment in rev-vdW-DF2, but r²SCAN+rVV10 has a magnetic state that is 20 meV an atom lower, which isn't used.", "method": "Plane-wave PAW DFT in our DFT code. rev-vdW-DF2 made the structures and vibrations, from starts that learned potentials proposed, and r²SCAN+rVV10, optB88-vdW and RPBE are single points on those structures. optB88-vdW is close kin to rev-vdW-DF2, so their agreement shows little. RPBE has no dispersion, so it binds large fragments too weakly, to the slab and to each other. A star marks what is adsorbed. Energies are electronic, with no zero-point energy unless they say so. PET-MAD ran with D3 dispersion. The slab is Co64Si64, with its lowest 64 atoms held, in a cell of 1.56 nm² by 27.5 Å, with a dipole correction. Its k-mesh is 2×2 shifted for structures and 2×2 shifted for energies, which are extrapolated from a Gaussian smearing of 0.2 eV. Each energy had a search for lower electronic states. rev-vdW-DF2's also tested for a magnet, and the other methods have spin only where it found one. In a bond or a structure the slab's atoms are marked (s) and the layer's (l), and z is from the slab's highest atom under the layer alone. Atoms count as bonded within 1.22 times the sum of their covalent radii plus 0.1 Å, and hollows of different stacking aren't told apart. Wavenumbers are with the slab held still, so by the reduced mass the stretch of a bond to one of its atoms is too low, by up to about half where that atom is much the lighter. The layer is held still too, so the stretch of a heavy atom's bond to one of its light atoms can be several times too low. The layer's copies are spectators, and whatever the equation names is added to them. Every structure has that same count, which stay whole on the slab but are arranged anew, and its energy is taken against the layer alone, as its own search arranged it, which needn't be the lowest way. What is added can squeeze the spectators into the rest of a small cell, which can cost more than on a wide face at this coverage. Only a metal atom that is added, bare or in a complex, may bond to spectators, and not if one of its ligands is their like. Any other bond to one counts as another species, and so as another step. Whether such a layer would form, or last at a process's temperature, isn't tested here. Each reactant and product is at its lowest found, in a cell of its own with the whole layer. But Co(tmeda)Cl2* was sought by landing the free molecule, so a lower form may lie behind a barrier. A path may pass through such a form, and the values still count from the given one.", "the_layer_alone_in_rev-vdW-DF2": {"copies_by_their_bonds": {"H to 1 Co": 8, "H to 1 Co and 1 Si": 8}}, "search": "The learned potential PET-MAD began 36 scans and 80 guesses with the bonds half made, tried tops in 48 further arrangements of the spectators, and refined the lowest. DFT tried 1 of its lowest paths, and a lower one may exist. Moves between sites, of the spectators too, are taken to be faster than the step.", "known_errors": ["Against 15 barriers of small molecules on Ru, Rh, Ir and NiAl, derived from measurements (three are those of functionals that match molecular beams, one of them RPBE), the mean absolute error was 0.41 eV (46% of the mean size) in rev-vdW-DF2, 0.50 (55%) in r²SCAN+rVV10, 0.35 (39%) in optB88-vdW and 0.16 (18%) in RPBE. On average rev-vdW-DF2 put the 7 from the gas 0.56 eV (77%) too low, the 5 splittings on the surface 0.29 eV (31%) too low and the 3 recombinations 0.28 eV (22%) too high. In rev-vdW-DF2, 29 differences between them of over 0.2 eV (0.87 on average) were 58% off, and 86% had the right sign. So rev-vdW-DF2 missed our pass mark (0.2 eV and 25%, with differences under 50% off and 85% right in sign). RPBE met it. Trends between faces are barely tested. No measured case had a halogen, a precursor or a large ligand, or was on Mo or a silicide.", "In all 26 whole reactions that were checked against tabulated enthalpies (of metal halides, carbonyls and RuO₄), all four methods put the way from the gaseous precursor to the film too far uphill, by a mean 1.6 to 1.9 eV a molecule (47% to 57% of the mean size). Their spread doesn't show this error, and how it's shared among the steps is unknown.", "That check is of clean faces. Among spectators only two values were checked, water's binding among O on Ru and CO's barrier to burning among O on Rh (with 0.44 of a layer, against the measured 0.5), and the mean absolute error was 0.18 eV (20% of the mean size) in rev-vdW-DF2, 0.33 (37%) in r²SCAN+rVV10, 0.18 (21%) in optB88-vdW and 0.27 (30%) in RPBE. These are too few for a pass.", "A lower arrangement may exist. A fragment that is no step's reactant has seldom had such a start.", "Of 161 random states and tops on covered faces, a search twice as long from another seed found one lower by over 0.1 eV for 29 (18%), by 1.12 eV at most, and only a higher one for 25. It found one for 1 of the 2 that had none.", "In 14 random cases with no spin in the narrower cells, VASP's r²SCAN+rVV10 gave the saddles' heights over their two ends within 0.008 eV of this program's on average (1.0% of their mean size), and 0.04 eV at worst."], "outcome": "On the lowest proposed path DFT couldn't converge this step's saddle, so the barrier is only an estimate, which may be too high or too low. The top is no stationary point: DFT relaxed it with its reacting coordinates held where PET-MAD's path was highest, and with springs on any other bond within the adsorbate that was about to part. ", "in_rev-vdW-DF2": {"apart": {"Co(tmeda)Cl2*": "Co to 2 Co and 2 Si; N to 1 Co; Cl to 1 Co (×2)", "H*": "H to 1 Co"}, "at_the_top": {"bonds_to_the_slab_Å": {"Co1–Si(s)": [2.26], "Co1–Co(s)": [2.59], "Cl26–Co(s)": [2.24], "Cl27–Co(s)": [2.38]}, "own_bonds_Å": {"Co1–N6": 2.15, "C2–N6": 1.49, "N6–C7": 1.48, "N6–C11": 1.49, "C11–C14": 1.52, "C14–N17": 1.48, "N17–C18": 1.48, "N17–C22": 1.48, "Co1–Cl26": 2.32, "Cl27–H28": 1.31}, "bader_charge_e": 0.1, "bader_charges_e": {"Co1": 0.51, "C2": 0.28, "N6": -0.93, "C7": 0.29, "C11": 0.3, "C14": 0.32, "N17": -0.94, "C18": 0.31, "C22": 0.3, "Cl26": -0.55, "Cl27": -0.32}, "work_function_eV": {"the_layer_alone": 4.95, "with_it": 3.5}, "moment_of_the_cell_μB": 2.07, "wavenumbers_cm-1": "328i 47 53 56 71 83 90 101 120 137 143 151 171 203 204 214 228 251 252 261 280 285 307 327 369 376 441 443 471 494 514 573 761 783 909 936 980 989 998 1017 1047 1080 1082 1096 1141 1164 1185 1218 1223 1266 1272 1334 1365 1384 1389 1408 1416 1424 1428 1433 1436 1441 1442 1449 1453 1456 1462 2505 2867 2879 2885 2891 2895 2904 2986 3001 3005 3006 3012 3015 3057 3063 3072 3088", "to_the_nearest_spectators_Å": ["H28–H(l) 1.96", "H28–H(l) 1.97", "H8–H(l) 2.26"]}}, "notes": ["Some of the clean face's values are from a cell of another width.", "The clean face's top is no saddle."], "doubts": ["Some of these results are doubtful; see the notes after them."], "notes_on_the_results": {"doubts": ["Co(tmeda)Cl2* on the clean face has a moment, but r²SCAN+rVV10 would make the whole slab a magnet. So that method ran without spin, and its energy includes rev-vdW-DF2's change with spin, of -0.00 eV.", "The top has a moment, but r²SCAN+rVV10 would make the whole slab a magnet. So that method ran without spin, and its energy includes rev-vdW-DF2's change with spin, of -0.52 eV.", "The clean face's top has a moment, but r²SCAN+rVV10 would make the whole slab a magnet. So that method ran without spin, and its energy includes rev-vdW-DF2's change with spin, of -0.10 eV."]}, "run_times": ["a search for a fragment's layers with the learned potential PET-MAD (165 atoms): 6,448 s on 16 vCPUs (Intel Xeon).", "anneals by molecular dynamics, and relaxations with a learned potential, and not DFT (144 atoms): 47 s on one shared H100.", "relaxations with a learned potential, and not DFT (144 atoms): 1 s on one shared H100.", "rev-vdW-DF2 relaxation of a slab in our DFT code, 4 runs (144 atoms): 123 to 362 s each on 16 vCPUs (AMD EPYC, Intel Xeon).", "rev-vdW-DF2 single point on a slab in our DFT code, with a search for lower electronic states, 5 runs (144 to 172 atoms): 45 to 2,195 s each on 16 vCPUs (AMD EPYC, Intel Xeon).", "a search for a fragment's poses with the learned potential PET-MAD (155 atoms): 836 s on 16 vCPUs (AMD EPYC).", "a search for a step's saddles with the learned potential PET-MAD, 2 runs (156 to 172 atoms): 9,525 to 15,178 s each on 16 vCPUs (AMD EPYC, Intel Xeon).", "a search for a fragment's poses among spectators with the learned potential PET-MAD (171 atoms): 1,359 s on 16 vCPUs (AMD EPYC).", "rev-vdW-DF2 search for a saddle and its ends in our DFT code, with the learned potential PET-MAD choosing the steps (172 atoms): 31,028 s on 16 vCPUs (Intel Xeon).", "r²SCAN+rVV10 single point on a slab in our DFT code, with a search for lower electronic states, 2 runs (144 to 172 atoms): 218 to 435 s each on 16 vCPUs (AMD EPYC, Intel Xeon).", "optB88-vdW single point on a slab in our DFT code, with a search for lower electronic states, 2 runs (144 to 172 atoms): 55 to 2,132 s each on 16 vCPUs (AMD EPYC, Intel Xeon).", "RPBE single point on a slab in our DFT code, with a search for lower electronic states, 2 runs (144 to 172 atoms): 41 to 2,656 s each on 16 vCPUs (AMD EPYC, Intel Xeon).", "rev-vdW-DF2 force constants of an adsorbate by finite differences in our DFT code, 5 runs (172 atoms): 3,024 to 5,473 s each on 16 vCPUs (Intel Xeon)."]}